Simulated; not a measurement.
{"formula": "Ca6AuN3Br2", "space_group": "P-3m1", "property": "Mössbauer parameters", "of": {"nucleus": "197Au"}, "method": {"name": "r²SCAN", "program": "dft", "known_error": "Those of linear gold(I) were 11 to 38% too small, and those of square-planar gold(III) up to 1.9 mm/s off, most of all where the measured one is near zero."}, "notes": ["Spin–orbit coupling is left out, which can move the gradients at and beside Au. In our tests it moved some heavy elements' by next to nothing, and Bi's in Bi₂Se₃ by over half.", "The line was fitted to shifts from −1.47 to +2.45 mm/s, so one outside that range may be further off.", "The remaining notes are on the crystal's structure and ground state.", "In our tests on compounds of Rh, Ir, Pd, Pt or Au with oxygen or a halogen, the gap in r²SCAN was typically 30 to 50% narrower than HSE06's, which may itself be too wide."], "structure": {"cell": {"a": 3.682, "c": 20.748}, "sites": [["Ca", "2c", 0, 0, 0.2271], ["Ca", "2d", "1/3", "2/3", 0.1095], ["Ca", "2d", "1/3", "2/3", 0.5586], ["Au", "1a", 0, 0, 0], ["N", "1b", 0, 0, 0.5], ["N", "2d", "1/3", "2/3", 0.8309], ["Br", "2d", "1/3", "2/3", 0.3343]], "relaxed_in": "r²SCAN", "starting_structure": "a calculated one, made by putting other elements into a structure from the Materials Project or the Crystallography Open Database and relaxing it with the learned potential PET-OMat"}, "values": {"sites": {"Au": {"isomer_shift_mm_per_s": null, "quadrupole_splitting_mm_per_s": 1.47, "Vzz_1e21_V_per_m2": 13.8, "asymmetry": 0, "Vzz_axis": "along c"}}}, "ground_state": {"method": "r²SCAN", "program": "dft", "energy_above_hull_meV_per_atom": 7, "magnetic_order": "none"}, "notes_on_the_results": {"notes": ["The parameters are for atoms at rest. Velocities are for the γ ray of 77.3 keV. The splitting has the sign of eQVzz, for the ground level's tabulated quadrupole moment Q of +547 mb (Stone, IAEA, INDC(NDS)-0833, 2021).", "At Au the isomer shift comes out as +8.50 mm/s.", "By Löwdin's projections in the DFT code, Au's d orbitals hold 9.80 electrons, and dxy + dx²−y² − (dxz + dyz)/2 − dz² is +0.03, with z along the axis of Vzz. These counts move charge from anions to cations, so they compare only between sites with like neighbours, and to about 0.03 electron. A positive imbalance makes Vzz more positive, but uneven p orbitals, which aren't counted, often outweigh it.", "The isomer shift is against a source in Pt, from the density at the nucleus by a straight line that is fitted to the measured shifts of 12 sites. It misses those by nearly a fifth of their range, so the shift isn't given as a value."]}, "run_times": {"this_property": ["r²SCAN single point with electric field gradients (12 atoms, 200 k-points): 13 s on 4 vCPUs (Intel Xeon).", "r²SCAN single point (12 atoms, 200 k-points): 11 s on 4 vCPUs (AMD EPYC).", "Together these used 96 vCPU-seconds."]}}